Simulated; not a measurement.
{"formula": "Li3Mn2ScSe6", "space_group": "C2/m", "property": "magnetocrystalline anisotropy and orbital moments", "method": {"name": "r²SCAN with spin–orbit coupling, in the projected form, by second variation, summed by tetrahedra", "program": "dft", "known_error": "On 20 ferromagnetic metals in our tests, given their measured structures and orders, it had the measured easy direction for 16 and the anisotropy constant within a factor of two for 10, but another order can reverse its sign. r²SCAN has no unique form for spins that can tilt. On 60 random magnets with small cells, in the DFT code but with smearing, older PAW data and coarser k-meshes, the spin–orbit part in its multicollinear form, which we trust less, differed from the projected form's by a median of 21%, and had the other sign for 6. In the projected form, second variation came within 10% of self-consistent runs for 56 of the 58 of those that had both."}, "notes": ["The anisotropy field is 2K/M, the magnetic hardness is √(K/μ₀M²), and the bound on the energy product is for a coercivity as large as that field.", "The anisotropy is for 0 K, and includes the dipolar energy. We haven't tested the orbital moments against measurements.", "An element's sites are numbered as they come in the structure.", "The remaining notes are on the crystal's structure and ground state.", "Without a U, r²SCAN can turn an insulating sulfide or selenide with moments into a metal, as r²SCAN did GaV₄S₈ in our tests, though most such metals had no gap in HSE06 either.", "r²SCAN can give a metal moments that are too large, or that the real one lacks, and can choose the wrong order."], "values": {"anisotropy_constant_MJ_per_m3": 0.16, "anisotropy_energy_meV_per_magnetic_atom": 0.12, "easy_axis": "b", "hard_axis": "[0.10 0 1]", "direction_is_clear_of_the_k_point_error": true, "anisotropy_field_T": 1.0, "magnetic_hardness_parameter": 1.13, "bound_on_the_energy_product_kJ_per_m3": 31, "spin_magnetisation_T": 0.4, "orbital_moments_μB": {"spins along b": {"Mn": 0.022, "Sc": 0.003, "Se1": 0.008, "Se2": 0.014}, "spins along [1 0 0.23]": {"Mn": 0.021, "Sc": 0.002, "Se1": 0.013, "Se2": 0.01}}}, "structure": {"cell": {"a": 6.514, "b": 11.312, "c": 6.724, "beta": 108.87}, "sites": [["Li", "2a", 0, 0, 0], ["Li", "4g", 0, 0.3295, 0], ["Mn", "4h", 0, 0.1656, 0.5], ["Sc", "2d", 0, 0.5, 0.5], ["Se", "4i", 0.2371, 0, 0.7382], ["Se", "8j", 0.2491, 0.1712, 0.2657]], "relaxed_in": "r²SCAN", "starting_structure": "a calculated one from the Alexandria database"}, "ground_state": {"method": "r²SCAN", "program": "dft", "energy_above_hull_meV_per_atom": 25, "magnetic_order": "ferromagnetic"}, "notes_on_the_results": {"notes": ["Spin–orbit coupling is added to the collinear state by second variation. In r²SCAN the spin moments within atomic spheres are Mn 3.99, Sc 0.03, Se1 −0.07, Se2 −0.07 μB.", "The easiest direction is b. Spins along [1 0 0.23] cost 0.117 meV per magnetic atom more, and along [0.10 0 1], the hardest, 0.302. The barrier between the first two is K = 0.160 MJ/m³, to within about 0.027 from the k-points and how they are summed.", "In meV per magnetic atom, the energy along [1 0 0.23] less that along b is made of +0.121 from spin–orbit coupling in second variation with smearing, −0.006 from removing the smearing and +0.003 from the dipolar fields between the atoms (without a sample's shape). Half the change in each element's spin–orbit energy is Li +0.000, Mn −0.025, Sc −0.001, Se +0.140. That splits what two elements cause together equally between them, and would add up to the first part if second order were exact.", "Orbital moments are means over a site's atoms, projected on orthogonalised (Löwdin) atomic orbitals, in second variation, and positive where parallel to the atom's spin.", "The dipolar part is summed over the spin density of the run without spin–orbit coupling. It leaves out each atom's field on itself, taking an atom to be all the points that lie nearest to it.", "In its projected form, r²SCAN sees the spin density only along the direction that is being tested, so a tilt of the spins away from that direction has no exchange field.", "The finest k-mesh has 1,440 points. The directions' energies are summed on it by tetrahedra, which have no smearing but converge more slowly with the k-mesh. The density, the spin and orbital moments and the elements' shares have a Gaussian smearing of 0.1 eV. The PAW data and the cutoff, of 528 eV, are the defaults of the DFT code."]}, "run_times": {"this_property": ["r²SCAN single point (12 atoms, 180 k-points, spin-polarised): 29 s on 8 vCPUs (Intel Xeon).", "NumPy and SciPy, dipolar sum over the spin density: 7 s on 8 vCPUs (Intel Xeon).", "r²SCAN single point with force-theorem magnetic anisotropy, continued from the converged state (12 atoms, 180 k-points, 1,440-point k-mesh for the non-self-consistent bands, spin-polarised): 4.3 min on 8 vCPUs (Intel Xeon).", "Together these used 39 vCPU-minutes."]}}